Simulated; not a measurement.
{"formula": "LiCaAl3N4", "space_group": "I4_1/a", "property": "spin–orbit splittings at the band edges", "method": {"name": "r²SCAN with spin–orbit coupling", "program": "dft", "known_error": "In our tests on 11 semiconductors with no atom heavier than tellurium, r²SCAN's split-off energies were typically 5% under the measured ones (in Carrier and Wei, arXiv:cond-mat/0403409), while its gaps are usually too narrow, and its spin splittings have had only one test against measurement (Sakano et al., arXiv:1205.3005)."}, "notes": ["The bands, and so the gap, were made self-consistent with spin–orbit coupling, with no atom moved.", "The crystal has an inversion, which with time reversal keeps every level twofold, so no band's spins are split.", "Coordinates of k are in the reciprocal axes of the conventional cell.", "The remaining notes are on the crystal's structure and ground state.", "The gap in r²SCAN is typically 20 to 30% too narrow, by our tests."], "values": {"r²SCAN_gap_without_the_coupling_eV": 3.56, "r²SCAN_gap_with_the_coupling_eV": 3.56, "valence_top_at": "near k = (0, 0, 0.83)", "conduction_bottom_at": "Γ", "valence_spin_splitting_meV": 0, "valence_spin_splitting_coefficient_α_eV_Å": 0, "conduction_spin_splitting_meV": 0, "conduction_spin_splitting_coefficient_α_eV_Å": 0}, "structure": {"origin_choice": 2, "cell": {"a": 11.144, "c": 12.831}, "sites": [["Li", "16f", 0.0154, 0.1042, 0.3158], ["Ca", "16f", 0.2327, 0.4941, 0.8157], ["Al", "16f", 0.0209, 0.0899, 0.0592], ["Al", "16f", 0.0223, 0.0854, 0.5662], ["Al", "16f", 0.0334, 0.0796, 0.8086], ["N", "16f", 0.0603, 0.4202, 0.9314], ["N", "16f", 0.0654, 0.4072, 0.6908], ["N", "16f", 0.0789, 0.4134, 0.1779], ["N", "16f", 0.0841, 0.4255, 0.4506]], "relaxed_in": "r²SCAN", "starting_structure": "a measured one from the Crystallography Open Database"}, "ground_state": {"method": "r²SCAN", "program": "dft", "energy_above_hull_meV_per_atom": 11, "magnetic_order": "none"}, "notes_on_the_results": {"notes": ["Without the coupling, neither edge is a threefold level that lies clear of the other bands, so no split-off energy is given."]}, "run_times": {"this_property": ["r²SCAN+SOC single point with band energies (72 atoms, 16 k-points, with a search for the band edges over many further k-points): 56 s on 16 vCPUs (AMD EPYC)."]}}